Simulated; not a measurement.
{"formula": "InCrCl6", "space_group": "C2", "property": "band gap and magnetic moments under pressure", "method": {"name": "r²SCAN+U+rVV10 (U = 1 eV on Cr), from cells of slightly less and more volume with the shape and atoms relaxed, at 0 K", "program": "dft", "known_error": "In our tests of r²SCAN on nine mostly stiff crystals without moments, the gap's dE/d ln V was on average 1.0 eV from the measured one and its dE/dP 7 meV per GPa, though a soft crystal's error per GPa can be many times that, and those tests say nothing of a magnet's slopes."}, "notes": ["Its molecules, chains or layers are only weakly bound to one another, so the modulus, and any slope per GPa, is rough.", "The remaining notes are on the crystal's structure and ground state.", "In our tests on five chlorides and bromides, the gap in r²SCAN with a U was up to 1.5 eV too narrow.", "r²SCAN+U+rVV10 can choose the wrong magnetic order, or give one to a crystal that really has none."], "caution": "Some of these results are doubtful; see the notes after them.", "values": {"gap_slope_with_pressure_meV_per_GPa": -10.5, "gap_slope_with_log_volume_eV": 0.19, "least_direct_gap_slope_with_log_volume_eV": 0.54, "log_moment_slope_with_log_volume": 0.05, "hydrostatic_bulk_modulus_GPa": 17.7}, "structure": {"cell": {"a": 6.217, "b": 10.75, "c": 6.172, "beta": 109.23}, "sites": [["In", "2a", 0, 0, 0], ["Cr", "2a", 0, 0.6671, 0], ["Cl", "4c", 0.2234, 0.8236, 0.2393], ["Cl", "4c", 0.2325, 0.663, 0.7657], ["Cl", "4c", 0.2379, 0.5148, 0.2372]], "relaxed_in": "r²SCAN+U+rVV10 (U = 1 eV on Cr)", "starting_structure": "a calculated one from the Open Quantum Materials Database"}, "ground_state": {"method": "r²SCAN+U+rVV10", "program": "dft", "energy_above_hull_meV_per_atom": 7, "band_gap_eV": 3.01, "magnetic_order": "antiferromagnetic"}, "notes_on_the_results": {"notes": ["With 2% less and more volume (steps of 0.02 in ln V), and the shape and atoms relaxed, in the same magnetic order, the pressure changes by +0.39 and −0.32 GPa, which is a bulk modulus of 17.7 GPa. Each 1% of volume changes a by 0.19%, b by 0.19% and c by 0.55%, and the angles too.", "The r²SCAN+U+rVV10 gap changes by −5 meV when squeezed and by +3 meV when stretched, so dE/d ln V is 0.19 eV and dE/dP is −10.5 meV per GPa.", "The least direct gap changes by −12 meV when squeezed and by +10 meV when stretched, so its dE/d ln V is 0.54 eV and its dE/dP is −30.6 meV per GPa.", "The integral of the spin density's size, which is 0.43 μB per atom, changes by −0.09% when squeezed and by +0.09% when stretched, so d ln m/d ln V is 0.05.", "A slope of under 1 eV in the volume is within the method's error, so even its sign is unsure."]}, "run_times": {"this_property": ["r²SCAN+U+rVV10 relaxation in a fixed cell, 11 runs (16 atoms, 108 k-points, spin-polarised): from 46 s (1 step) to 2.6 min (5 steps) on 16 vCPUs (Intel Xeon), summing to 19 min.", "r²SCAN+U+rVV10 single point with band energies, 3 runs (16 atoms, 108 k-points, spin-polarised): from 62 s (bands at 63 k-points) to 86 s (bands at 46 k-points) on 16 vCPUs (Intel Xeon), summing to 3.5 min.", "Together these used 5.9 vCPU-hours."]}}